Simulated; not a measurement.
{"formula": "AgZn2AlTe4", "space_group": "I-42m", "property": "point defect", "of": {"defect": "Mg on Al's site"}, "method": {"name": "HSE06 supercell at one k-point, with the atoms held where r²SCAN+rVV10 left them after a search in PBEsol, and corrected for its size", "program": "VASP 6.6.1, with our DFT code for the band gap and the permittivities, and pydefect 0.10.1 for the correction", "known_error": "Only two deep acceptors' levels were checked, which were 0.06 and 0.13 eV deeper than measured."}, "notes": ["Charges from +1 to −1 were calculated, in a supercell of 48 atoms whose images lie 11.5 Å apart. There, at one mean-value k-point, away from Γ, VASP relaxed six defect structures with PBEsol, and then, with r²SCAN+rVV10, the best at each charge that the defect held. A relaxation stops, often at its first step in the second functional, once it is predicted to gain under 4 meV more in the first or 8 meV in the second, and that gain is counted. One that runs out of steps may have up to 50 meV left. The size correction (after Kumagai and Oba) uses a static permittivity of 10.0 to 10.1 by axis.", "Only the nearest neighbours are listed, so longer bonds may be left out.", "The remaining notes are on the crystal's structure and ground state.", "r²SCAN+rVV10 puts Cu's and Ag's filled d levels too high, so such a compound's gap is typically 0.6 to 1.1 eV too narrow, and can close.", "With spin–orbit coupling a gap in r²SCAN+rVV10 is usually too narrow, so it needn't be nearer the real one than the gap without."], "caution": "Some of these results are doubtful; see the notes after them.", "values": {"host_band_gap_eV": 2.08, "stable_charges": [0, -1], "transition_levels": [{"charges": "0/-1", "above_valence_band_eV": null, "below_conduction_band_eV": null}]}, "structure": {"cell": {"a": 6.202, "c": 12.129}, "sites": [["Ag", "2a", 0, 0, 0], ["Zn", "4d", 0, 0.5, 0.25], ["Al", "2b", 0, 0, 0.5], ["Te", "8i", 0.2406, 0.2406, 0.3719]], "relaxed_in": "r²SCAN+rVV10", "starting_structure": "a calculated one, made by putting other elements into a structure from the Materials Project or the Crystallography Open Database and relaxing it with the learned potential PET-OMat"}, "ground_state": {"method": "r²SCAN+rVV10", "program": "our DFT code", "energy_above_hull_meV_per_atom": 5, "magnetic_order": "none"}, "notes_on_the_results": {"notes": ["VASP then ran HSE06 on two of the defect's structures and on the perfect cell, with the atoms held. Those are the states that were stable in r²SCAN or might become so, and the hybrid hasn't tested any other charge. The valence-band top is the perfect cell's highest level, moved by r²SCAN's step from its k-point to the true top, and the gap of 2.1 eV is HSE06's by our DFT code. These values leave out spin–orbit coupling, which narrows the ground state's gap by 0.22 eV.", "A carrier is widely spread in the hybrid. In so small a cell its exchange with itself and the size correction then make its level too deep, so that isn't settled. In our tests such acceptors came out 0.15 to 0.35 eV deeper than measured.", "As the Fermi level rises through the gap, the defect's charge goes from 0 to −1. (0/−1) isn't settled, and came out 0.19 eV above the valence-band top and 1.89 eV below the conduction-band bottom. No positive state was found to be stable in the gap.", "Counting from the valence-band top, the study from r²SCAN+rVV10's energies, in the same gap, has (0/−1) shallow, about 0.052 eV from the valence-band top by a hydrogen-like model.", "At a charge of −1, it has 4 Te at 2.72 Å, where Al had 4 Te at 2.62 Å. At a charge of 0, with one unpaired electron and 34% of the atoms' spin on four Te, it has 4 Te at 2.71 to 2.75 Å, where Al had 4 Te at 2.62 Å.", "At a charge of 0 a carrier has a wide orbital, which in so small a cell gains up to 0.09 eV too much by exchange with itself, so it may be bound that much less."]}, "run_times": {"this_property": ["Our DFT code, r²SCAN single point, 2 runs (8 atoms): 8 s (36 k-points) and 14 s (200 k-points) on 4 vCPUs (Intel Xeon 6975P-C).", "Our DFT code, r²SCAN single point with band energies, 3 runs (8 atoms): from 8 s (36 k-points, bands at 13 k-points) to 22 s (36 k-points, bands at 49 k-points) on 4 vCPUs, summing to 38 s.", "Our DFT code, HSE06 single point with band energies (8 atoms, 75 k-points, bands at 2 k-points): 61 s on 16 vCPUs (Intel Xeon).", "Our DFT code, r²SCAN DFPT Γ-point phonons, permittivity and Born charges with their ground state (8 atoms, 75 k-points, 7×7×7 k-mesh for the density and further k-points of its own for the field's response): 3.4 min on 4 vCPUs (Intel Xeon 6975P-C).", "pydefect, finite-size charge corrections, 7 runs: 2 to 3 s each on 4 vCPUs, summing to 16 s.", "Its runs, timed or not, include those on the perfect crystal, and the semilocal search for the defect's structures."]}}